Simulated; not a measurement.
{"formula": "CaLaCr2O6", "space_group": "Pmn2_1", "property": "magnetic ordering temperature, exchange couplings and magnons", "method": {"name": "r²SCAN linear response, with a classical Monte Carlo", "program": "The DFT code and UppASD 6.0.2"}, "notes": ["These values belong to the calculated collinear order, which may well not be the real one, and another order would have others.", "The spins are turned slightly, with all the electrons free to relax, and the energy is mapped on E = −Σ J e·e over pairs of unit vectors, so a positive J favours parallel spins.", "The response leaves out the U with which the crystal was relaxed.", "The model leaves out anisotropy, which can hold a collinear order against a small gain.", "The Curie–Weiss temperature is much rougher than an ordering temperature, and can have the wrong sign where couplings compete.", "A coupling's neighbours are the number of such pairs that an atom of its first site has, on average.", "With the same couplings, quantum spins S would have mean-field and Curie–Weiss temperatures (S + 1)/S times as large as these classical ones.", "The remaining notes are on the crystal's structure and ground state.", "In our tests on oxides, the gap in r²SCAN with a U missed measured ones by 0.5 eV on average, and was about as often too wide as too narrow.", "r²SCAN+U can choose the wrong magnetic order, or give one to a crystal that really has none."], "caution": "Some of these results are doubtful; see the notes after them.", "values": {"neel_temperature_K": null, "mean_field_temperature_K": null, "curie_weiss_temperature_K": -117, "model_keeps_the_order": false, "magnon_bandwidth_meV": null, "mean_spins_with_what_they_induce_μB": {"Cr": 2.44}, "chief_couplings": [{"pair": "Cr–Cr", "distance_Å": 3.79, "neighbours": 1, "spins": "parallel", "J_meV": 11.7}, {"pair": "Cr–Cr", "distance_Å": 3.79, "neighbours": 1, "spins": "opposed", "J_meV": -4.7}, {"pair": "Cr–Cr", "distance_Å": 3.81, "neighbours": 1, "spins": "opposed", "J_meV": -4.2}, {"pair": "Cr–Cr", "distance_Å": 3.81, "neighbours": 1, "spins": "parallel", "J_meV": -2.2}, {"pair": "Cr–Cr", "distance_Å": 3.86, "neighbours": 2, "spins": "opposed", "J_meV": -11.2}, {"pair": "Cr–Cr", "distance_Å": 5.37, "neighbours": 2, "spins": "opposed", "J_meV": -4.3}, {"pair": "Cr–Cr", "distance_Å": 5.37, "neighbours": 1, "spins": "opposed", "J_meV": -1.2}, {"pair": "Cr–Cr", "distance_Å": 5.37, "neighbours": 1, "spins": "opposed", "J_meV": 0.6}, {"pair": "Cr–Cr", "distance_Å": 5.42, "neighbours": 3, "spins": "opposed", "J_meV": -1.0}, {"pair": "Cr–Cr", "distance_Å": 5.42, "neighbours": 5, "spins": "20% opposed", "J_meV": -0.3}, {"pair": "Cr–Cr", "distance_Å": 7.6, "neighbours": 1, "spins": "parallel", "J_meV": 2.2}, {"pair": "Cr–Cr", "distance_Å": 7.6, "neighbours": 3, "spins": "parallel", "J_meV": 0.1}]}, "structure": {"cell": {"a": 7.723, "b": 5.372, "c": 5.375}, "sites": [["Ca", "2a", 0, 0.2157, 0], ["La", "2a", 0, 0.7287, 0.4919], ["Cr", "4b", 0.2496, 0.2512, 0.4942], ["O", "2a", 0, 0.2602, 0.5642], ["O", "2a", 0, 0.764, 0.9352], ["O", "4b", 0.2132, 0.4653, 0.2083], ["O", "4b", 0.2189, 0.9705, 0.2732]], "relaxed_in": "r²SCAN+U (U = 1 eV on Cr)", "starting_structure": "a calculated one from the Materials Project"}, "ground_state": {"method": "r²SCAN+U", "program": "dft", "energy_above_hull_meV_per_atom": 23, "magnetic_order": "antiferromagnetic"}, "notes_on_the_results": {"notes": ["In this calculation it is an insulator, with a gap of 0.14 eV. That is judged on a k-mesh, between whose points so narrow a gap may close.", "All of one atom's couplings add up to: Cr +54.5 meV. In such a sum each counts as positive where it favours this order. The model fades them out between 7 and 14 Å, and each sum is of the faded ones, though the chief couplings are given whole. Pairs that the crystal's symmetry relates have different couplings in this order, which no Heisenberg model on a rigid lattice would give. One cause may be that the order strains the cell, so that the pairs' lengths differ from those listed by up to 0.06 Å. The couplings are therefore averaged for all but the magnons, and then add up to: Cr +34.8 meV. In the model, parallel spins lie 32 meV per spin above this order, with the structure held.", "Cooled in UppASD, the model ends in a spiral or canted state, 1.7 meV per spin below this order. That gain is 8.9% of the cooled state's energy. In that state the Cr–Cr pairs at 3.79 Å that are opposed in this order have a mean cosine of +0.50, and the Cr–Cr pairs at 3.81 Å that are parallel in this order have a mean cosine of −0.50.", "In a classical Monte Carlo (UppASD) the cooled state orders at 92 K, against 148 K in mean field. Since that state isn't the collinear order that was calculated, neither of its temperatures is given as a value. Couplings from small turns may not hold so far from the calculated order, so they suggest only that turning some spins would lower it.", "The response is on a k-mesh of 54 points, with a smearing of 0.05 eV. The DFT code warned that this smearing is too wide for a gap on that mesh, so the couplings may be far from those at 0 K.", "For Cr, Mn, Fe and Ni, r²SCAN's couplings are usually too strong (judging by Alaei et al., arXiv:2504.15764). Classical spins order too low, which partly hides that in the temperature.", "The remaining notes are on the crystal's structure and ground state.", "In its magnetic order, a distortion strains the crystal by up to 0.7% and shifts atoms by up to 0.03 Å, which is averaged out in the structure that is given."]}, "run_times": {"this_property": ["r²SCAN single point (40 atoms, 36 k-points, spin-polarised, light settings): 49 s on 16 vCPUs (AMD EPYC).", "r²SCAN single point with exchange couplings (40 atoms, 54 k-points, spin-polarised): 21 min on 16 vCPUs (Intel Xeon).", "UppASD, classical Heisenberg Monte Carlo temperature scan with the model's ground state and spin waves (8 spins and 808 couplings per cell, supercells of some thousands of spins): 1.8 min on 2 vCPUs (AMD EPYC).", "Together these used 5.8 vCPU-hours."]}}